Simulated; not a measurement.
{"formula": "PbZrO3", "space_group": "R-3", "property": "electronic permittivity and Born charges", "method": {"name": "HSE06 perturbation theory, with the ions held, on the structure from r²SCAN+rVV10", "program": "dft", "known_error": "In our tests of HSE06 on 19 crystals without moments, the electronic permittivity was typically 2% from the measured one, and at worst 35% too low."}, "notes": ["The indices and the reflectance, at normal incidence, hold well below the gap and above the vibrations, and the polarisability is by Clausius and Mossotti's relation. A single permittivity is a mean over directions, and the single index and the reflectance follow from the mean electronic permittivity. The principal indices are listed lowest first, and the birefringence is their spread.", "Tensors have x along a and y in the plane of a and b, and a Born tensor is that of the atom at its site's listed position, with a row for each direction of the field.", "The structure's stability wasn't tested in HSE06.", "The values leave out spin–orbit coupling.", "The remaining notes are on the crystal's structure and ground state.", "The gap in r²SCAN+rVV10 is typically 20 to 30% too narrow, by our tests.", "With spin–orbit coupling a gap in r²SCAN+rVV10 is usually too narrow, so it needn't be nearer the real one than the gap without."], "caution": "Some of these results are doubtful; see the notes after them.", "values": {"electronic_permittivity": 4.54, "refractive_index": 2.13, "principal_refractive_indices": [2.063, 2.165, 2.165], "birefringence": 0.103, "reflectance_below_the_gap": 0.131, "electronic_polarisability_Å3_per_formula_unit": 10.6, "electronic_permittivity_tensor": [[4.69, 0, 0], [0, 4.69, 0], [0, 0, 4.25]], "born_charges_e": [{"site": "Pb", "mean": 3.01, "tensor": [[3.04, 0.01, 0], [-0.01, 3.04, 0], [0, 0, 2.97]]}, {"site": "Zr", "mean": 5.34, "tensor": [[5.9, -0.06, 0], [0.06, 5.9, 0], [0, 0, 4.23]]}, {"site": "O", "mean": -2.79, "tensor": [[-3.03, -0.03, 0.92], [-0.06, -2.93, -1.12], [0.76, -0.95, -2.4]]}]}, "measured": ["Measured on PbZrO3 (Pbam): electronic permittivity 4.8.", "Measured on PbZrO3 (Pbam): refractive index 2.18 (at 589 nm, middle principal value)."], "structure": {"cell": {"a": 5.561, "c": 18.403}, "sites": [["Pb", "6c", 0, 0, 0.1203], ["Zr", "6c", 0, 0, 0.3367], ["O", "18f", 0.0042, 0.3652, 0.939]], "relaxed_in": "r²SCAN+rVV10", "starting_structure": "a calculated one from the Alexandria database"}, "ground_state": {"method": "r²SCAN+rVV10", "program": "dft", "energy_above_hull_meV_per_atom": 89, "magnetic_order": "none"}, "notes_on_the_results": {"notes": ["Those differ slightly, which adds to the error of any difference between the runs, and can by itself fail a check.", "The field's k-mesh was a little too coarse. So HSE06's response is corrected by two thirds of the change that r²SCAN shows from that mesh to a converged one, since HSE06's electronic permittivity changed by about that share in our tests. Uncorrected, the mean electronic permittivity is 4.44.", "The remaining notes are on the crystal's structure and ground state.", "Another structure of this formula, a measured one (COD 2003071) in space group Pbam, lies 63 meV per atom below the crystal."]}, "run_times": {"this_property": ["HSE06 single point (10 atoms, 16 k-points): 8 s on 16 vCPUs (Intel Xeon).", "HSE06 DFPT permittivity and Born charges with their ground state (10 atoms, 16 k-points): 3.5 min on 16 vCPUs (Intel Xeon).", "r²SCAN DFPT permittivity and Born charges with their ground state (10 atoms, 16 k-points): 72 s on 4 vCPUs (Intel Xeon).", "r²SCAN DFPT permittivity and Born charges with their ground state (10 atoms, 4×4×4 k-mesh, further k-points of its own for the field's response): 7 s on 16 vCPUs (AMD EPYC).", "Together these used 64 vCPU-minutes."]}}